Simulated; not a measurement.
{"formula": "Ca2(HF)2(AsF6)(HF2)2F", "space_group": "P4_322", "property": "Bader charges", "method": {"name": "r²SCAN, with Bader's analysis of the density", "program": "our DFT code", "known_error": "In our tests on over 100 crystals, our DFT code's and VASP's mean charges of an element differed by 0.01 e in the median, and by about 0.3 e at most, in perchlorates, where our DFT code's match a calculation with all the electrons."}, "notes": ["Sites are numbered by element in the order of the structure's list, and are given only where an element's atoms differ by 0.05 e or more.", "A Bader charge is not an oxidation state: in a salt it's usually smaller, and in an alloy it also counts how the atoms share the space.", "Our own script averages the atoms' charges, and gives any maximum of the density on a bond between two like atoms of a non-metal or metalloid to those atoms.", "The remaining notes are on the crystal's structure and ground state.", "The gap of a halide in r²SCAN is typically 25 to 35% too narrow, by our tests."], "values": {"mean_charges_e": {"Ca": 1.74, "As": 3.3, "H": 0.75, "F": -0.75}, "charges_of_unlike_sites_e": {"F1": -0.79, "F2": -0.7, "F3": -0.7, "F4": -0.8, "F5": -0.7, "F6": -0.8, "F7": -0.79}, "mean_basin_volumes_Å3": {"Ca": 11.4, "As": 4.9, "H": 0.9, "F": 14.6}}, "structure": {"cell": {"a": 7.151, "c": 17.485}, "sites": [["Ca", "8d", 0.259, 0.2719, 0.4634], ["As", "4a", 0, 0.2207, 0], ["H", "8d", 0.1101, 0.3677, 0.6268], ["H", "8d", 0.3842, 0.462, 0.3098], ["F", "4b", 0.5, 0.5137, 0], ["F", "8d", 0.0479, 0.1692, 0.2378], ["F", "8d", 0.0491, 0.2211, 0.9031], ["F", "8d", 0.0558, 0.2949, 0.5714], ["F", "8d", 0.1679, 0.3912, 0.0153], ["F", "8d", 0.1687, 0.4367, 0.6784], ["F", "8d", 0.2923, 0.437, 0.3504]], "relaxed_in": "r²SCAN", "starting_structure": "a measured one from the Crystallography Open Database"}, "ground_state": {"method": "r²SCAN", "program": "our DFT code", "energy_above_hull_meV_per_atom": 0, "magnetic_order": "none"}, "run_times": {"this_property": ["Our DFT code, r²SCAN single point with Bader charges (80 atoms, 64 k-points): 70 s on 16 vCPUs (Intel Xeon)."]}}